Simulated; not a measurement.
{"formula": "BaMnNpO5", "space_group": "C2/c", "property": "effective masses", "method": {"name": "r²SCAN+U without spin–orbit coupling or phonons, as the bare bands' conductivity masses, averaged over each edge's carriers at 300 K", "program": "The DFT code and BoltzTraP2 26.3.1", "known_error": "We have no test on magnets or on f bands, whose masses depend strongly on the functional and the U."}, "notes": ["A carrier's mass is the harmonic mean over directions.", "The distance to the next band is the least at one k-point, among the states within 0.1 eV of the edge.", "A density-of-states mass is that of one band with both spins which would hold as many carriers.", "The moments are held in their order, which a real crystal may have lost at 300 K. Another order, even of nearly the same energy, can halve or double a heavy mass.", "These masses can depend strongly on the U, and with the same U two codes differed by a quarter in one of our tests. Real carriers in such a crystal may hop as small polarons, which are left out.", "In reality an actinide's 5f bands are much changed by spin–orbit coupling and by correlation, which are left out, so the figures for any edge that is made of them are only a rough guide.", "Coordinates of k are in the reciprocal axes of the conventional cell.", "The remaining notes are on the crystal's structure and ground state.", "A partly filled 5f shell has several states in r²SCAN, and a calculation can end in one that is up to 0.1 eV per atom above the lowest, with another gap and another ranking of the magnetic orders.", "The ground state's moments on neptunium are the spins alone, without the orbital moments that spin–orbit coupling brings. The real moments on neptunium, and their order, may be quite different, or they may vanish.", "r²SCAN puts the filled 5f levels of neptunium too high and the empty ones too low, so the real gap may be much wider than r²SCAN's, as it was by 1.5 to 2 eV in our tests of three dioxides.", "With spin–orbit coupling a gap in r²SCAN+U is usually too narrow, so it needn't be nearer the real one than the gap without.", "r²SCAN+U can choose the wrong magnetic order, or give one to a crystal that really has none."], "caution": "Some of these results are doubtful; see the notes after them.", "values": {"electron_mass_mₑ": 2.3, "electron_masses_by_direction_mₑ": {"at 3° from c": 1.1, "along b": 4.0, "at 3° from the normal to the bc plane": 6.1}, "electron_density_of_states_mass_mₑ": 1.5, "effective_density_of_conduction_states_at_300_K_per_cm3": 4.8e+19, "conduction_bottom_at": "Γ", "distance_to_the_next_conduction_band_of_its_spin_eV": 0.08, "distance_to_the_conduction_bottom_of_the_other_spin_eV": 0.38, "hole_mass_mₑ": 2.6, "hole_masses_by_direction_mₑ": {"at 11° from the normal to the bc plane": 1.4, "along b": 3.3, "at 11° from c": 7.7}, "hole_density_of_states_mass_mₑ": 2.1, "effective_density_of_valence_states_at_300_K_per_cm3": 7.4e+19, "valence_top_at": "zone-boundary point k = (0, 1, 0)", "distance_to_the_next_valence_band_of_its_spin_eV": 0.21, "distance_to_the_valence_top_of_the_other_spin_eV": 1.2}, "structure": {"cell": {"a": 7.332, "b": 9.915, "c": 8.071, "beta": 114.5}, "sites": [["Ba", "4e", 0, 0.3291, 0.25], ["Mn", "4e", 0, 0.6908, 0.25], ["Np", "4a", 0, 0, 0], ["O", "4e", 0, 0.0629, 0.25], ["O", "8f", 0.09, 0.1947, 0.5902], ["O", "8f", 0.2084, 0.4441, 0.9068]], "relaxed_in": "r²SCAN+U (U = 1.7 eV on Mn)", "starting_structure": "a calculated one from the Alexandria database"}, "ground_state": {"method": "r²SCAN+U", "program": "dft", "energy_above_hull_meV_per_atom": 61, "magnetic_order": "ferromagnetic"}, "notes_on_the_results": {"notes": ["The gap of these bands, 1.38 eV, is well under HSE06's, 2.39, so their edges may be other states than the real ones, or have other shapes.", "The remaining notes are on the crystal's structure and ground state.", "The gap depends on the magnetic order: on the k-points of the final runs in r²SCAN+U, an order with opposed spins at +4.4 meV per Mn or Np atom has a gap about 0.3 eV wider than the given order's."]}, "run_times": {"this_property": ["r²SCAN+U single point with band energies, 5 runs (16 atoms, 180 k-points, spin-polarised): from 45 s (bands at 115 k-points) to 79 s (bands at 320 k-points) on 16 vCPUs, summing to 5.3 min.", "BoltzTraP2, band interpolation and Boltzmann transport (16 atoms, 12 bands, 440 irreducible k-points): 9 s on 4 vCPUs (Intel Xeon).", "Together these used 86 vCPU-minutes."]}}